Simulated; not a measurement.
{"formula": "AgTa2Se2S4", "space_group": "C2/m", "property": "Bader charges", "method": {"name": "r²SCAN+rVV10, with Bader's analysis of the density", "program": "our DFT code", "known_error": "In our tests on over 100 crystals, our DFT code's and VASP's mean charges of an element differed by 0.01 e in the median, and by about 0.3 e at most, in perchlorates, where our DFT code's match a calculation with all the electrons."}, "notes": ["Sites are numbered by element in the order of the structure's list, and are given only where an element's atoms differ by 0.05 e or more.", "A Bader charge is not an oxidation state: in a salt it's usually smaller, and in an alloy it also counts how the atoms share the space.", "Our own script averages the atoms' charges, and gives any maximum of the density on a bond between two like atoms of a non-metal or metalloid to those atoms.", "Electrons between the atoms, as in an electride, count as an atom's unless the density has a maximum there.", "The values leave out spin–orbit coupling."], "caution": "The crystal's structure or ground state is in some doubt; see the notes after the results.", "values": {"mean_charges_e": {"Ag": 0.39, "Ta": 2.02, "Se": -0.58, "S": -0.82}, "charges_of_unlike_sites_e": {"S1": -0.78, "S2": -0.85}, "mean_basin_volumes_Å3": {"Ag": 19.2, "Ta": 12.2, "Se": 26.2, "S": 23.2}}, "structure": {"cell": {"a": 12.24, "b": 3.291, "c": 10.166, "beta": 112.89}, "sites": [["Ag", "2a", 0, 0, 0], ["Ta", "4i", 0.311, 0, 0.6997], ["Se", "4i", 0.0118, 0, 0.2606], ["S", "4i", 0.2191, 0, 0.1357], ["S", "4i", 0.3345, 0, 0.455]], "relaxed_in": "r²SCAN+rVV10", "starting_structure": "a calculated one from the Open Quantum Materials Database"}, "ground_state": {"method": "r²SCAN+rVV10", "program": "our DFT code", "energy_above_hull_meV_per_atom": 70, "magnetic_order": "ferromagnetic", "kind_of_order_is_decided_in_this_method": false}, "notes_on_the_results": {"notes": ["The remaining notes are on the crystal's structure and ground state.", "The magnetic order is undecided, since the lowest states are too close to rank with confidence. DFT often gives a metal weak moments that the real one lacks, so this one's may not be real."]}, "run_times": {"this_property": ["Our DFT code, r²SCAN+rVV10 single point with Bader charges (9 atoms, 480 k-points, spin-polarised): 42 s on 16 vCPUs (AMD EPYC)."]}}